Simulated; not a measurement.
{"formula": "ZnO", "crystal": "ZnO", "space_group": "P6_3mc", "property": "how much a point defect lowers the lattice thermal conductivity", "of": {"defect": "F between the atoms", "charge": -1, "unpaired_electrons": 0, "masses_amu": {"F": 19.0}, "1e20_per_cm3_as_percent_of_the_atoms": 0.12}, "series": ["Defects between the atoms in ZnO, at a charge of −1, as scatterers of heat", "F between the atoms in ZnO, at each charge, as a scatterer of heat", "F between the atoms in different crystals, at a charge of −1, as a scatterer of heat"], "method": {"programs": "VASP 6.6.1 for the forces, phono3py 4.13 for three-phonon scattering and the Boltzmann equation, FourPhonon 1.3 for four-phonon scattering, and our own scripts for the sum over the three lowest branches, isotope scattering (by Tamura's formula), relaxations, force constants and T-matrix", "steps": ["The defect's spin and starting structure were taken from a separate search of ours in VASP, among several structures. By that search's energies in r²SCAN, set against HSE06's band edges, this is its stable charge for Fermi levels from 1 to 2.54 eV above the valence-band top, in a gap of 2.54 eV.", "It was relaxed in r²SCAN in supercells of 72 and 192 sites, and from r²SCAN's structure in HSE06 and in PBEsol in 72, each at that method's own lattice constants, in a uniform background charge. Since one k-point can distort a defect in the small supercell, r²SCAN relaxed it there with 3 symmetric ones, and the force that one alone then leaves was taken out of the other two methods' relaxations. Its distances and stretching constants are given for the large supercell in r²SCAN, and for the small one in the other two.", "In each of those, force constants were calculated for the guest and its first neighbours, and for any far-moved or spin-bearing atoms and their neighbours, by moves of ±0.02 Å, with symmetry used for equivalent atoms. HSE06 and PBEsol take the change from the small supercell to the large one from r²SCAN. Further out, to about 9 Å, the change in the force constants comes from the defect's strain and the pure crystal's third-order constants.", "Each phonon's rate of scattering is the T-matrix's, which holds to all orders for one defect in an endless crystal (after Mingo and others, 2010). It's averaged over the defect's orientations, multiplied by the concentration, and added to the phonon's other rates. A rate that is given for a frequency is a weighted mean over the phonons within about 12% of it, each scaled to it as the fourth power (or within about 20% and as the square, for the pure crystal's). So near a sharp resonance it can be far from the rate at that very frequency. Mass and bonds interfere, so their separate parts don't add up to the whole. A resonance here is a frequency at which one scattering channel's phase shift rises through an odd multiple of π/2, where that channel scatters as strongly as it can. It may be sharp or very broad, and is counted only if the shift goes on by at least 0.1π before it falls back. The shifts are found with the crystal's spectrum smoothed over about 0.2% of its highest frequency, so a resonance that needs a sharper feature of that spectrum, such as a flat band's edge, isn't counted. In 200 tests on coarser grids of frequencies and wavevectors, 96% gave the same result within 3%. In the others the lowest resonance moved by up to 60%, or was found on only one grid.", "The pure crystal was relaxed in each method, at 0 K and with no thermal expansion. HSE06's was relaxed in r²SCAN with the hybrid's change in the forces and stress added, as found in a supercell of 72 atoms.", "Its harmonic force constants come from moving each atom by ±0.02 Å, in r²SCAN in a supercell of 192 atoms. HSE06's and PBEsol's are those, plus the method's own difference from r²SCAN in 72 atoms. Each supercell has one k-point, away from Γ, and a cutoff of 420 eV. The dipoles' long-range part has VASP's Born charges in PBEsol, and the electronic permittivity in r²SCAN from our DFT code. It's multiplied by 1.09 in HSE06 and 0.88 in PBEsol, as fitted to their distant force constants.", "Its third- and fourth-order constants were fitted to the forces in small, randomly shaken supercells, in r²SCAN and in PBEsol. HSE06 has no fit of its own. It takes r²SCAN's, with the third order multiplied by 0.94, the ratio of the two methods' cubic forces in one shaken supercell.", "The conductivity is the lattice's alone, with three-phonon, four-phonon and natural isotope scattering, and is a mean over directions unless one is named. Relaxation times were summed over a mesh of 10,625 wavevectors, except in the three lowest branches, which our own script summed over 6,000 distinct ones that crowd towards Γ. There the three- and four-phonon rates are interpolated, with the three-phonon ones near Γ calculated on meshes two and four times as fine. For longer waves than were calculated, both are taken to fall as the square of the frequency. What the full solution of the Boltzmann equation adds to the relaxation times' result was taken from a mesh of 2,025 wavevectors, and the tunnelling between branches was added."], "known_error": "This method missed our pass mark against measurements at 300 K. For 11 impurities that give few free carriers, r²SCAN's added thermal resistivity is typically off by a factor of 1.6, either way, where the mark was 1.5. The worst three are off by 2.5 to 3, and the conductivity itself typically by 22%. Of 21 pairs of their samples that differ clearly, 15 are in the right order. A twelfth impurity gave no result. No oxide or interstitial is in that check. It's much worse for dopants that give free carriers. For five in Si, 3C-SiC and GaN, the measured added resistivity is typically four times r²SCAN's, and can be far more, probably because the carriers' own scattering is left out. So these values aren't those of a crystal with that many free carriers. The change in the force constants is cut off beyond the nearest atoms, in every method alike. Against r²SCAN's own forces for a frozen sound wave, on ten dopants, that put the bonds' part of the scattering off by about 10% in the middle of the acoustic band, and by a typical factor of 1.5 (2.7 at worst) at the lowest frequencies tested, either way. Against published calculations of 12 defects, r²SCAN's added resistivity is within 40% for nine. For three shallow dopants it's about two to four times smaller than theirs, which we haven't explained."}, "results": {"r²SCAN": {"mean_conductivity_at_300_K_without_free_carriers_W_per_m_K": {"pure": 45.6, "1e17 per cm³": 45.6, "1e18 per cm³": 45.4, "1e19 per cm³": 44.0, "1e20 per cm³": 34.4, "1e21 per cm³": 14.9}, "defects_per_cm3_that_lower_it_by": {"a tenth": 3.1e+19, "half": 3.8e+20}, "with_1e20_defects_per_cm3": {"fall_at_300_K_percent": 25, "added_thermal_resistivity_at_300_K_m_K_per_kW": 7.2, "conductivity_at_300_K_with_part_of_the_scattering_W_per_m_K": {"the change of the bonds alone, as if the guest had no mass": 35.1}, "other_conductivities_W_per_m_K": {"across c, at 300 K": {"pure": 44.1, "with_defects": 33.2}, "along c, at 300 K": {"pure": 48.6, "with_defects": 36.8}, "at 200 K": {"pure": 77.9, "with_defects": 51.3}, "at 400 K": {"pure": 31.5, "with_defects": 25.6}, "at 600 K": {"pure": 18.9, "with_defects": 16.5}, "with boundaries that limit free paths to 20 nm, at 300 K": {"pure": 11.0, "with_defects": 9.44}, "with boundaries that limit free paths to 100 nm, at 300 K": {"pure": 22.2, "with_defects": 17.4}, "with boundaries that limit free paths to 1000 nm, at 300 K": {"pure": 36.3, "with_defects": 27.1}}, "below_which_half_of_the_heat_is_carried_by_relaxation_times_at_300_K": {"frequency_THz": {"pure": 2.4}, "free_path_nm": {"pure": 98}}, "mean_scattering_rates_of_phonons_at_300_K_per_ns": {"1.5 THz": {"by_the_defects": 2.4, "by_their_bonds_alone": 2.2, "in_the_pure_crystal": 14}, "2 THz": {"by_the_defects": 7.1, "by_their_bonds_alone": 6.4, "in_the_pure_crystal": 22}, "3 THz": {"by_the_defects": 43, "by_their_bonds_alone": 41, "in_the_pure_crystal": 72}, "4 THz": {"by_the_defects": 58, "by_their_bonds_alone": 57, "in_the_pure_crystal": 120}}}, "lowest_resonance": {"frequency_THz": 5.6}, "the_guest's_neighbours": [{"to": "3 Zn", "distance_Å": 2.03, "stretching_constant_eV_per_Å2": 4.6}, {"to": "3 O", "distance_Å": 2.38, "stretching_constant_eV_per_Å2": 5.4}, {"to": "3 Zn", "distance_Å": 2.49, "stretching_constant_eV_per_Å2": -0.2}, {"to": "3 O", "distance_Å": 2.51, "stretching_constant_eV_per_Å2": 3.8}], "principal_stiffnesses_against_moving_that_atom_alone_eV_per_Å2": {"F": [8.3, 11.9, 11.9]}}, "HSE06": {"mean_conductivity_at_300_K_without_free_carriers_W_per_m_K": {"pure": 51.5, "1e17 per cm³": 51.5, "1e18 per cm³": 51.4, "1e19 per cm³": 49.9, "1e20 per cm³": 39.9, "1e21 per cm³": 18.0}, "defects_per_cm3_that_lower_it_by": {"a tenth": 3.5e+19, "half": 4.3e+20}, "with_1e20_defects_per_cm3": {"fall_at_300_K_percent": 23, "added_thermal_resistivity_at_300_K_m_K_per_kW": 5.7, "conductivity_at_300_K_with_part_of_the_scattering_W_per_m_K": {"the change of the bonds alone, as if the guest had no mass": 40.8}, "other_conductivities_W_per_m_K": {"across c, at 300 K": {"pure": 50.4, "with_defects": 39.1}, "along c, at 300 K": {"pure": 53.7, "with_defects": 41.5}, "at 200 K": {"pure": 88.8, "with_defects": 60.6}, "at 400 K": {"pure": 35.4, "with_defects": 29.3}, "at 600 K": {"pure": 21.1, "with_defects": 18.7}, "with boundaries that limit free paths to 20 nm, at 300 K": {"pure": 11.0, "with_defects": 9.56}, "with boundaries that limit free paths to 100 nm, at 300 K": {"pure": 22.6, "with_defects": 18.1}, "with boundaries that limit free paths to 1000 nm, at 300 K": {"pure": 39.1, "with_defects": 29.9}}, "below_which_half_of_the_heat_is_carried_by_relaxation_times_at_300_K": {"frequency_THz": {"pure": 2.3}, "free_path_nm": {"pure": 140}}, "mean_scattering_rates_of_phonons_at_300_K_per_ns": {"1.5 THz": {"by_the_defects": 1.8, "by_their_bonds_alone": 1.7, "in_the_pure_crystal": 11}, "2 THz": {"by_the_defects": 5.5, "by_their_bonds_alone": 4.8, "in_the_pure_crystal": 18}, "3 THz": {"by_the_defects": 34, "by_their_bonds_alone": 31, "in_the_pure_crystal": 66}, "4 THz": {"by_the_defects": 51, "by_their_bonds_alone": 49, "in_the_pure_crystal": 130}}}, "lowest_resonance": "none up to 5.7 THz, below which over 90% of the pure crystal's heat is carried", "the_guest's_neighbours": [{"to": "3 Zn", "distance_Å": 2.03, "stretching_constant_eV_per_Å2": 4.8}, {"to": "3 O", "distance_Å": 2.38, "stretching_constant_eV_per_Å2": 5.3}, {"to": "3 O", "distance_Å": 2.51, "stretching_constant_eV_per_Å2": 3.9}, {"to": "3 Zn", "distance_Å": 2.53, "stretching_constant_eV_per_Å2": -0.3}], "principal_stiffnesses_against_moving_that_atom_alone_eV_per_Å2": {"F": [8.1, 11.8, 11.8]}}, "PBEsol": {"mean_conductivity_at_300_K_without_free_carriers_W_per_m_K": {"pure": 44.0, "1e17 per cm³": 43.9, "1e18 per cm³": 43.8, "1e19 per cm³": 42.5, "1e20 per cm³": 33.8, "1e21 per cm³": 15.1}, "defects_per_cm3_that_lower_it_by": {"a tenth": 3.4e+19, "half": 4.2e+20}, "with_1e20_defects_per_cm3": {"fall_at_300_K_percent": 23, "added_thermal_resistivity_at_300_K_m_K_per_kW": 6.8, "conductivity_at_300_K_with_part_of_the_scattering_W_per_m_K": {"the change of the bonds alone, as if the guest had no mass": 34.5}, "other_conductivities_W_per_m_K": {"across c, at 300 K": {"pure": 42.8, "with_defects": 32.8}, "along c, at 300 K": {"pure": 46.3, "with_defects": 35.7}, "at 200 K": {"pure": 75.2, "with_defects": 50.9}, "at 400 K": {"pure": 30.4, "with_defects": 25.0}, "at 600 K": {"pure": 17.9, "with_defects": 15.9}, "with boundaries that limit free paths to 20 nm, at 300 K": {"pure": 10.4, "with_defects": 8.92}, "with boundaries that limit free paths to 100 nm, at 300 K": {"pure": 20.8, "with_defects": 16.5}, "with boundaries that limit free paths to 1000 nm, at 300 K": {"pure": 34.5, "with_defects": 26.3}}, "below_which_half_of_the_heat_is_carried_by_relaxation_times_at_300_K": {"frequency_THz": {"pure": 2.2}, "free_path_nm": {"pure": 110}}, "mean_scattering_rates_of_phonons_at_300_K_per_ns": {"1.5 THz": {"by_the_defects": 2.3, "by_their_bonds_alone": 2.1, "in_the_pure_crystal": 13}, "2 THz": {"by_the_defects": 7.0, "by_their_bonds_alone": 6.2, "in_the_pure_crystal": 22}, "3 THz": {"by_the_defects": 42, "by_their_bonds_alone": 40, "in_the_pure_crystal": 77}, "4 THz": {"by_the_defects": 56, "by_their_bonds_alone": 55, "in_the_pure_crystal": 120}}}, "lowest_resonance": {"frequency_THz": 3.9}, "the_guest's_neighbours": [{"to": "3 Zn", "distance_Å": 2.03, "stretching_constant_eV_per_Å2": 4.6}, {"to": "3 O", "distance_Å": 2.36, "stretching_constant_eV_per_Å2": 5.1}, {"to": "3 Zn", "distance_Å": 2.5, "stretching_constant_eV_per_Å2": -0.1}, {"to": "3 O", "distance_Å": 2.5, "stretching_constant_eV_per_Å2": 3.6}], "principal_stiffnesses_against_moving_that_atom_alone_eV_per_Å2": {"F": [7.8, 11.3, 11.3]}}}, "agreement": "At 300 K, 1e20 of these defects per cm³ lower the mean conductivity by 25% in r²SCAN, 23% in HSE06 and 23% in PBEsol. So the methods roughly agree on the added resistivity, whose largest value is 1.26 times the smallest. The lowest resonance is at 5.6 THz in r²SCAN and 3.9 THz in PBEsol, but HSE06 has none in the range that was searched.", "structure": {"host": {"cell_in_Å": {"r²SCAN": {"a": 3.241, "c": 5.22}, "HSE06": {"a": 3.255, "c": 5.244}, "PBEsol": {"a": 3.236, "c": 5.225}}, "sites_in_r²SCAN": [["Zn", "2b", 0.3333, 0.6667, -0.0003], ["O", "2b", 0.3333, 0.6667, 0.3793]], "starting_structure": "a measured one from the Crystallography Open Database"}, "the_guest's_place_in_r²SCAN_as_fractions_of_the_cell": [0.0, 0.0, 0.663], "nearby_atoms_in_r²SCAN_in_Å_from_the_guest_with_x_along_a_and_y_in_the_plane_of_a_and_b": [["F", 0.0, 0.0, 0.0], ["Zn", 1.6, 0.92, -0.84], ["Zn", 0.0, -1.85, -0.84], ["Zn", -1.6, 0.92, -0.84], ["O", 1.76, 1.01, 1.24], ["O", 0.0, -2.03, 1.24], ["O", -1.76, 1.02, 1.24], ["Zn", 1.57, -0.91, 1.7], ["Zn", 0.0, 1.82, 1.7], ["Zn", -1.57, -0.91, 1.7], ["O", 1.7, -0.98, -1.57], ["O", 0.0, 1.96, -1.57], ["O", -1.7, -0.98, -1.57]]}, "notes": {"on all the methods": ["These values are for this defect alone, spread at random, with no clusters or precipitates. The higher concentrations may be far more than the crystal can dissolve.", "A charged defect comes with free carriers or with other defects that balance its charge, and their own scattering is left out, as is any heat that carriers conduct. For a shallow dopant, the free carriers can scatter more than the dopant does.", "The charge's pull on the ions is included only within the supercell. In 16 tests in r²SCAN, carrying it on to 11 Å by Coulomb's law typically raised the added resistivity by about 10% (from −4 to +21%), so it's probably a little low here, unless other charges screen that pull. The rates at the lowest frequencies typically rose by half, and at most nearly threefold, while some others fell. In 56 more tests it moved the lowest resonance by over 10% in about a tenth, and at most by a factor of two.", "Spin–orbit coupling is left out.", "In r²SCAN, the added resistivity at 1e20 per cm³ changes by 3.6% without the finest mesh of wavevectors, by relaxation times.", "The pure crystal's own force constants and scattering rates were calculated once beforehand, in 715 core-hours, which the runs below leave out.", "VASP prints its BRMIX warning once in a charged cell's first, rough run, since that starts from neutral atoms' density. That one is harmless."]}, "run_times": ["r²SCAN relaxation in VASP, 4 runs (73 to 193 atoms): 249 to 2,913 s each on 32 vCPUs (AMD EPYC, Intel Xeon).", "r²SCAN relaxation in VASP (73 atoms): 215 s on 16 vCPUs (AMD EPYC).", "r²SCAN force constants in VASP, 2 runs (73 atoms): 1,158 to 2,252 s each on 16 vCPUs (AMD EPYC).", "the change in the force constants, and the supercell's stability, 8 runs: 1 to 2 s each on 4 vCPUs (AMD EPYC, Intel Xeon).", "r²SCAN force constants in VASP, 5 runs (193 atoms): 2,729 to 4,619 s each on 32 vCPUs (AMD EPYC, Intel Xeon).", "the T-matrix, and the Boltzmann equation in phono3py, 3 runs: 170 to 244 s each on 16 vCPUs (AMD EPYC, Intel Xeon).", "the scattering's phase shifts, for any resonances, 3 runs: 43 to 74 s each on 16 vCPUs (AMD EPYC, Intel Xeon).", "HSE06 relaxation in VASP (73 atoms): 848 s on 32 vCPUs (AMD EPYC).", "HSE06 force constants in VASP, 5 runs (73 atoms): 1,112 to 3,377 s each on 32 vCPUs (AMD EPYC, Intel Xeon).", "PBEsol relaxation in VASP (73 atoms): 165 s on 16 vCPUs (AMD EPYC).", "PBEsol force constants in VASP (73 atoms): 1,502 s on 16 vCPUs (AMD EPYC)."]}